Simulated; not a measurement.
{"title": "SF₆ breaking its S–F bond, on bare amorphous Al₂O₃", "sort": "an etchant's dissociation", "process": "chemical etching, by neutral molecules or atoms in a vacuum, with no ions, light or solvent", "equation": "the surface + SF₆(g) → F (on 1 Al) + SF₅ (on 1 Al and 1 O)", "notation": "A star marks an atom that is bound to the rest of the solid, a dot a dangling bond, and (g) one molecule or atom in the gas.", "surface": "bare amorphous Al₂O₃.", "molecules": ["SF₆, sulfur hexafluoride"], "series": [{"series": "A molecule breaks one of its bonds on a bare surface (the surface: bare amorphous Al₂O₃)", "what_changes": "the etchant", "here": "SF₆"}, {"series": "A molecule breaks one of its bonds on a bare surface (the etchant: SF₆)", "what_changes": "the surface and its site", "here": "bare amorphous Al₂O₃"}], "method": {"slab": "The slab was cut from a glass that the learned potential PET-MAD-S 1.6 quenched from the melt, and that r²SCAN+rVV10 relaxed to zero stress. Its lower part is held, and carries three split water molecules. That potential placed the water, and annealed the slab, and r²SCAN+rVV10 then chose among several forms. For this record DFT relaxed all but the 52 held atoms of the slab's 99 (Al₃₆H₆O₅₇), in a periodic cell of 10.36 by 10.70 Å at 90° (1.11 nm²) that is 27.5 Å high. The cell's sides and the held atoms' places were set beforehand, with our DFT code, another plane-wave PAW code.", "dft": "Plane-wave PAW DFT in VASP 6.6.1, with a cutoff of 500 eV, the Γ point alone, Gaussian smearing of 0.01 eV and a dipole correction. Each gas is one molecule in a box, at the same cutoff. The PAW datasets are VASP's Al, F_GW_new, H_GW, O_GW_new and S_h, whose projectors are applied in real space on slabs. Structures were converged on r²SCAN+rVV10's own forces, to 0.03 eV/Å unless a doubt says otherwise, by our optimiser, in which a learned potential only chooses the next point. Each energy is then a single point from a fresh start, with its total moment held at a whole number. Where a closed shell on a slab had orbitals that polarise easily, or a narrow gap, a start with opposed moments was tried too, and a triplet if that won, if the gap was narrow or, in r²SCAN+rVV10, if one atom had filled and empty levels close together. A molecule with a small gap was tried at other total moments. Other methods began from r²SCAN+rVV10's moments, and on a slab kept an open shell's total. The lowest state is given, and that search can miss a lower one. The values in HSE06-D3(BJ), rev-vdW-DF2 and RPBE are such single points on r²SCAN+rVV10's structures, and not those methods' own minima or saddles. RPBE has no dispersion term, so can put a state that dispersion binds, as it does a large adsorbed molecule, far too high. Short launches in RPBE start each run, seed its spins, and print the charges of r²SCAN+rVV10's orbitals, which they then hold still. Their energies and forces, of which VASP can warn, aren't used. HSE06's exact exchange is on VASP's coarser grid (PRECFOCK = Fast), which by an estimate puts about 1% of such cases off by 0.02 to 0.05 eV, or over 10% of a small value.", "search": "Paths were searched with the potential PET-MAD (PET-MAD-S 1.6, learned from r²SCAN without spin), with D3(BJ) added. From 16 choices of reacting atoms it relaxed 112 poses with the bonds half made, tried to climb from 17 of them to saddles, and drove the bonds from 10 other starts, and found 10 paths, repeats included. 3 of the lowest paths were then tried in DFT. The record gives one that runs downhill from the gas if there is one, and otherwise the lowest, preferring those without side reactions. Each saddle has a negative curvature in DFT, and was followed down on both sides. A lower path, or another reaction altogether, may exist. Any barrier between the gas and the path's start wasn't searched for in DFT. Beside those counts, a second search from 40 new starts, with another learned potential, offered DFT no further path. The lowest product was also sought by a second search, from new starts.", "zero_point_terms": "They are harmonic, from the vibrations of 12 atoms at and around the reacting bonds, with all the others held. DFT's are from central differences of 0.03 Å, which soften the turning of an X–H, so that a free H₂'s or HF's reads up to about 200i cm⁻¹. "}, "known_errors": ["This sort of step hasn't been checked against measurements. Where 17 saddles from the same search were set against experiments, mostly for small molecules on silicon and metals, r²SCAN+rVV10's energy from the gas was off by 0.38 eV on average (70% of their mean size), and too low in 16. These checks, and any counts of repeated searches, are from calculations in our DFT code, another code. The quickest 26 of 28 steps that were searched afresh in both codes had the same sort of outcome, though in one a search found only a part of the path. Their r²SCAN+rVV10 barriers and other energies differed by a mean 0.018 eV (under 2%), and by at most 0.05 eV but for two reaction energies (0.13 and 0.28 eV), whose searches probably found different products. The other 2 weren't compared.", "In a random 44 steps with a whole barrier, a harder search from another seed moved that by a mean 0.04 eV (3%), and lowered no highest saddle by over 0.05 eV, but in two it found only a barrier 0.3 or 0.5 eV (5 or 48%) higher. Of eight with a partial or stray path, it lowered one by 1.05 eV (75% of those barriers' mean). Of 11 with no barrier, it gave a saddle in one. ", "Energies are electronic ones, extrapolated to no smearing, with no zero-point, thermal or entropy terms and no spin–orbit coupling. They hold for this slab and coverage, and the slab's size wasn't varied for this case.", "The usual search tries only some starts, at nearby pairs of sites, so for a dissociation it can miss a much easier route, such as an attack from another side or by a farther atom."], "doubts": ["This is one patch of 1.1 nm² of one glass, whose sites differ from each other and from other patches'.", "Some of these results are doubtful; see the notes after them."], "reacting_bonds": {"mechanism_searched": "One S–F bond parts. The halves were drawn towards open atoms of the surface, but are free to end anywhere, or to part further.", "site_and_mechanism": "with F drawn to Al and S to O", "bonds_to_break": ["F101–S100"], "pairs_that_the_search_drew_together": ["Al88–F101", "O71–S100"]}, "outcome": "One saddle was found on the path. The lowest product found with no other bond of the gas parted is F (on 2 Al) + SF₅ (on 1 O), where F101 has taken O71's site.", "values": [{"quantity": "barrier", "definition": "The energy of the saddle less that of the adsorbed complex. The path itself starts 0.05 eV above the latter, and no barrier between those two was calculated.", "eV": {"r²SCAN+rVV10": 1.36, "HSE06-D3(BJ)": 1.85, "rev-vdW-DF2": 1.18, "RPBE": 1.04}, "agreement": "The slab's 3 methods with dispersion span 0.67 eV, or 49% of r²SCAN+rVV10's value.", "zero_point_term_to_add_eV": {"r²SCAN+rVV10": -0.06}}, {"quantity": "saddle's energy from the gas", "definition": "The energy of the saddle less that of the reactants apart. It's negative where the saddle lies below the gas's level.", "eV": {"r²SCAN+rVV10": 0.95, "HSE06-D3(BJ)": 1.47, "rev-vdW-DF2": 0.87, "RPBE": 1.31}, "agreement": "The slab's 3 methods with dispersion agree on the sign, and span 0.60 eV, or 63% of r²SCAN+rVV10's value. RPBE, without dispersion, has the same sign as r²SCAN+rVV10.", "zero_point_term_to_add_eV": {"r²SCAN+rVV10": -0.05}}, {"quantity": "reverse barrier", "definition": "The energy of the saddle less that of the path's end.", "eV": {"r²SCAN+rVV10": 3.41, "HSE06-D3(BJ)": 3.77, "rev-vdW-DF2": 3.1, "RPBE": 2.78}, "agreement": "The slab's 3 methods with dispersion span 0.67 eV, or 20% of r²SCAN+rVV10's value.", "zero_point_term_to_add_eV": {"r²SCAN+rVV10": -0.07}}, {"quantity": "largest rise", "definition": "Each method's own largest rise from one state to a later one, between the reactants and the products, among the states that it calculated. In r²SCAN+rVV10 it's from the adsorbed complex to the saddle.", "eV": {"r²SCAN+rVV10": 1.36, "HSE06-D3(BJ)": 1.85, "rev-vdW-DF2": 1.18, "RPBE": 1.31}, "agreement": "The slab's 3 methods with dispersion span 0.67 eV, or 49% of r²SCAN+rVV10's value.", "zero_point_term_to_add_eV": {"r²SCAN+rVV10": -0.06}}, {"quantity": "adsorption energy", "definition": "The energy of the adsorbed complex less that of the reactants apart. It's negative where the gas binds, before it reacts. Only places near the reacting sites were searched.", "eV": {"r²SCAN+rVV10": -0.41, "HSE06-D3(BJ)": -0.38, "rev-vdW-DF2": -0.31, "RPBE": 0.27}, "agreement": "The slab's 3 methods with dispersion agree on the sign, and span 0.10 eV, or 24% of r²SCAN+rVV10's value. RPBE, without dispersion, has the opposite sign to r²SCAN+rVV10.", "zero_point_term_to_add_eV": {"r²SCAN+rVV10": 0.01}}, {"quantity": "reaction energy", "definition": "The energy of the path's end less that of the reactants apart. It's negative where the step releases energy. The product is the minimum in which this path ends, and may not be the lowest.", "eV": {"r²SCAN+rVV10": -2.46, "HSE06-D3(BJ)": -2.3, "rev-vdW-DF2": -2.24, "RPBE": -1.47}, "agreement": "The slab's 3 methods with dispersion agree on the sign, and span 0.22 eV, or 9% of r²SCAN+rVV10's value. RPBE, without dispersion, has the same sign as r²SCAN+rVV10.", "zero_point_term_to_add_eV": {"r²SCAN+rVV10": 0.02}}, {"quantity": "reaction energy to the lowest product found", "definition": "The energy of the same bond's splitting, to the lowest product of a separate search over sites and conformers, which a learned potential proposed and DFT relaxed. No path to that product was calculated. Its route or site: with F drawn to Al and S to O. In it Al54 is bonded to O61, O79, O56, O42 and O90; O71 is bonded to S100 and Al88; S100 is bonded to O71, F104, F105, F102, F106 and F103; F101 is bonded to Al88 and Al89. The lowest product also has O71–Al89 parted, which its energy includes.", "eV": {"r²SCAN+rVV10": -2.72, "HSE06-D3(BJ)": -2.61, "rev-vdW-DF2": -2.51, "RPBE": -1.99}, "agreement": "The slab's 3 methods with dispersion agree on the sign, and span 0.21 eV, or 8% of r²SCAN+rVV10's value. RPBE, without dispersion, has the same sign as r²SCAN+rVV10."}], "rate_constants": {"about": "log₁₀ of rates in s⁻¹ over one saddle at one site, by harmonic transition-state theory. Each takes its method's energies, and r²SCAN+rVV10's quantum vibrations of the atoms that the zero-point terms cover, with those under 50 cm⁻¹ raised to that. The spread is that of the methods with dispersion. It isn't the whole error, since tunnelling, other paths, anharmonic motion and the other atoms' entropy are left out. None is given where a barrier is too low for the theory, or from a molecule that the method binds by under 3kT. They haven't been checked against measurements, and aren't rates of growth or etching.", "tables": [{"of": "From the gas over the saddle. It's for a free site and an ideal gas at 1 Torr, and holds while adsorbed molecules mostly desorb again. None is given where they would mostly fill the site.", "rates": [{"celsius": 25, "log10_per_second": {"r²SCAN+rVV10": -13.8, "HSE06-D3(BJ)": -22.6, "rev-vdW-DF2": -12.4, "RPBE": -20.0}, "spread_in_decades": 10.2}, {"celsius": 250, "log10_per_second": {"r²SCAN+rVV10": -6.7, "HSE06-D3(BJ)": -11.7, "rev-vdW-DF2": -5.9, "RPBE": -10.2}, "spread_in_decades": 5.8}, {"celsius": 600, "log10_per_second": {"r²SCAN+rVV10": -2.7, "HSE06-D3(BJ)": -5.7, "rev-vdW-DF2": -2.2, "RPBE": -4.8}, "spread_in_decades": 3.5}]}, {"of": "From the adsorbed complex over the saddle. The molecule can desorb instead, so this doesn't rank gases by how readily they react.", "rates": [{"celsius": 25, "log10_per_second": {"r²SCAN+rVV10": -9.6, "HSE06-D3(BJ)": -17.9, "rev-vdW-DF2": -6.5, "RPBE": null}, "spread_in_decades": 11.4}, {"celsius": 250, "log10_per_second": {"r²SCAN+rVV10": 0.0, "HSE06-D3(BJ)": -4.7, "rev-vdW-DF2": 1.8, "RPBE": null}, "spread_in_decades": 6.5}, {"celsius": 600, "log10_per_second": {"r²SCAN+rVV10": 5.2, "HSE06-D3(BJ)": 2.4, "rev-vdW-DF2": 6.3, "RPBE": null}, "spread_in_decades": 3.9}]}, {"of": "Backwards from the path's end over the saddle.", "rates": [{"celsius": 25, "log10_per_second": {"r²SCAN+rVV10": -43.3, "HSE06-D3(BJ)": -49.5, "rev-vdW-DF2": -38.1, "RPBE": -32.7}, "spread_in_decades": 11.4}, {"celsius": 250, "log10_per_second": {"r²SCAN+rVV10": -18.8, "HSE06-D3(BJ)": -22.2, "rev-vdW-DF2": -15.8, "RPBE": -12.7}, "spread_in_decades": 6.4}, {"celsius": 600, "log10_per_second": {"r²SCAN+rVV10": -5.6, "HSE06-D3(BJ)": -7.7, "rev-vdW-DF2": -3.9, "RPBE": -2.0}, "spread_in_decades": 3.8}]}]}, "notes": ["HSE06-D3(BJ)'s values, and any that build on them, are less sure for the saddle, where r²SCAN+rVV10's gap is under 0.3 eV, since exact exchange on so few k-points can open a false gap."], "states": {"about": "All of these are r²SCAN+rVV10's, unless a key names another method. An atom's number is its place in the cell, and a bonded neighbour is any atom within about 1.3 times the sum of the covalent radii, which at a saddle can be a mere contact. Energies count from the surface before the step, with any arriving gas far away. An imaginary wavenumber is from DFT's curvature along a direction that the optimiser's model gave, so its size is roughly a lower limit. An atom's moment is that within its Voronoi cell. A slab's gap and edges are those of the whole thin slab at its k-points, surface states and underside included, so they aren't the material's own. Where a molecule has no bound empty level, its LUMO is a state of its box. The dipole is the whole cell's, and is positive where its positive end is on top. Bader's charges are from VASP's smooth valence density, in basins that critic2 found, and in tests lay up to 0.23 e from those of our DFT code (about 6% of Si's, and 10% of H's). ", "in_order": [{"state": "the surface before the step", "is": "a minimum", "bonded_neighbours_Å": {"O71": "Al88 1.67, Al89 1.77", "Al88": "O71 1.67, O82 1.68, O61 1.76"}, "bader_charges_e": {"O71": -1.61, "Al88": 2.44}, "gap_eV": {"r²SCAN+rVV10": 4.3, "HSE06-D3(BJ)": 5.36}, "band_edges_from_the_vacuum_eV": {"r²SCAN+rVV10": {"highest_filled": -7.2, "lowest_empty": -2.9}, "HSE06-D3(BJ)": {"highest_filled": -8.05, "lowest_empty": -2.69}}, "dipole_e_Å": -0.66}, {"state": "the arriving gas", "is": "a molecule of SF₆", "lengths_Å": {"F101–S100": 1.57}, "bonded_neighbours_Å": {"S100": "F103 1.57, F104 1.57, F105 1.57, F106 1.57, F102 1.57, F101 1.57", "F101": "S100 1.57"}, "bader_charges_e": {"S100": 3.95, "F101": -0.66}, "homo_lumo_gap_eV": {"r²SCAN+rVV10": 8.13, "HSE06-D3(BJ)": 9.95}}, {"state": "the adsorbed complex", "is": "a minimum off the path, the lowest that was found with the gas whole, which may lie at another site", "energy_eV": -0.41, "lengths_Å": {"F101–S100": 1.59, "F101–Al63": 2.61, "F105–Al75": 2.94}, "bonded_neighbours_Å": {"Al63": "O79 1.76, O66 1.78, O52 1.79, O48 1.80", "Al75": "O90 1.70, O77 1.70, O79 1.79, O67 1.87", "S100": "F102 1.56, F103 1.56, F104 1.57, F106 1.57, F105 1.59, F101 1.59", "F101": "S100 1.59", "F105": "S100 1.59"}, "bader_charges_e": {"Al63": 2.5, "Al75": 2.47, "S100": 3.94, "F101": -0.68, "F105": -0.67, "sum over the atoms from the gas": -0.03}, "gap_eV": {"r²SCAN+rVV10": 4.14, "HSE06-D3(BJ)": 5.33}, "dipole_e_Å": -0.55}, {"state": "the path's start", "is": "a minimum", "energy_eV": -0.36, "lengths_Å": {"F101–S100": 1.65, "Al88–F101": 2.15, "O71–S100": 3.98}}, {"state": "the saddle", "is": "a saddle", "energy_eV": 0.95, "lengths_Å": {"F101–S100": 2.35, "Al88–F101": 1.73, "O71–S100": 2.86}, "bonded_neighbours_Å": {"O71": "Al88 1.74, Al89 1.80", "Al88": "O82 1.70, O71 1.74, O61 1.79, F101 1.73", "S100": "F106 1.55, F102 1.56, F105 1.56, F103 1.57, F104 1.59", "F101": "Al88 1.73"}, "bader_charges_e": {"O71": -1.3, "Al88": 2.49, "S100": 3.52, "F101": -0.79, "sum over the atoms from the gas": -0.44}, "moments_muB": {"cell": 0.0, "O71": 0.4, "S100": -0.22}, "gap_eV": {"r²SCAN+rVV10": 0.2, "HSE06-D3(BJ)": 1.12}, "dipole_e_Å": -0.32}, {"state": "the path's end", "is": "a minimum", "energy_eV": -2.46, "lengths_Å": {"F101–S100": 3.3, "Al88–F101": 1.65, "O71–S100": 1.59}, "bonded_neighbours_Å": {"O71": "S100 1.59, Al88 1.87, Al89 2.13", "Al88": "F101 1.65, O82 1.70, O61 1.78, O71 1.87", "S100": "F103 1.57, F105 1.57, F106 1.58, F102 1.58, F104 1.68, O71 1.59", "F101": "Al88 1.65"}, "bader_charges_e": {"O71": -1.39, "Al88": 2.49, "S100": 3.81, "F101": -0.85, "sum over the atoms from the gas": -0.35}, "gap_eV": {"r²SCAN+rVV10": 4.16, "HSE06-D3(BJ)": 5.43}, "dipole_e_Å": -0.76, "other_bonds_since_the_reactants": "Al89–F104 formed, and O71–Al89 parted"}]}, "structures": {"about": "Positions in Å of the reacting groups and the atoms that hold them, with the vacuum along +z. The minima and saddles are r²SCAN+rVV10's. The slab is periodic in its plane, so two bonded atoms may be printed a cell apart.", "the path's start": "O61 11.07 5.57 14.81; O71 8.77 6.77 16.12; O82 11.52 8.16 15.49; Al88 10.40 6.93 15.74; Al89 7.72 5.74 15.15; S100 11.38 5.03 18.58; F101 11.33 6.36 17.59; F102 10.08 5.55 19.27; F103 12.24 5.89 19.58; F104 10.53 4.25 17.54; F105 12.69 4.59 17.84; F106 11.45 3.80 19.53", "the saddle": "O61 11.07 5.56 14.83; O71 8.76 6.79 16.07; O82 11.47 8.16 15.39; Al88 10.48 6.86 15.91; Al89 7.69 5.71 15.10; S100 8.91 5.93 18.80; F101 10.84 6.41 17.54; F102 8.45 7.42 18.73; F103 10.10 6.35 19.73; F104 7.66 5.47 17.94; F105 9.55 4.53 18.58; F106 8.10 5.56 20.07", "the path's end": "O61 11.09 5.56 14.84; O71 8.91 6.81 16.27; O82 11.43 8.19 15.30; Al88 10.77 6.82 16.05; Al89 7.61 5.61 15.09; S100 8.21 6.95 17.69; F101 11.45 6.37 17.48; F102 7.33 8.17 17.18; F103 9.28 7.94 18.27; F104 7.03 5.90 17.12; F105 8.96 5.71 18.29; F106 7.38 7.02 19.03"}, "notes_on_the_results": {"doubts": ["Another proposed path, which might be lower, came to nothing in DFT. A self-consistent calculation didn't converge.", "The single point of the saddle, whose energy is the one used, lies 0.12 eV below the run that made its structure, so the two are probably in different electronic states."]}, "run_times": ["search for the step's paths with the learned potential PET-MAD and D3(BJ) (106 atoms): 2,124 s on 16 vCPUs (Intel Xeon).", "starts for a second search with the learned potential PET-MAD and D3(BJ) (106 atoms): 303 s on 8 vCPUs (Intel Xeon).", "searches for saddles and their ends with a learned potential, and not DFT (106 atoms): 67 s on one shared H100.", "r²SCAN+rVV10 relaxation in VASP, with the learned potential PET-MAD choosing the steps, 8 runs (99 to 106 atoms): 206 to 592 s each on 32 vCPUs (AMD EPYC, Intel Xeon).", "r²SCAN+rVV10 single point in VASP, after a rough start in RPBE, 11 runs (99 to 106 atoms): 178 to 1,540 s each on 32 vCPUs (AMD EPYC, Intel Xeon).", "r²SCAN+rVV10 relaxation of a molecule in VASP, with the learned potential PET-MAD choosing the steps (7 atoms): 392 s on 8 vCPUs (AMD EPYC).", "r²SCAN+rVV10 single point of a molecule in VASP, after a rough start in RPBE (7 atoms): 112 s on 8 vCPUs (AMD EPYC).", "r²SCAN+rVV10 search for saddles and their ends in VASP, with the learned potential PET-MAD choosing the steps, 2 runs (106 atoms): 14,552 to 86,637 s each on 32 vCPUs (AMD EPYC, Intel Xeon).", "search for the lowest product with the learned potential PET-MAD and D3(BJ) (106 atoms): 885 s on 16 vCPUs (AMD EPYC).", "first guesses at the step's saddles with the learned potential PET-MAD and D3(BJ) (106 atoms): 582 s on 16 vCPUs (AMD EPYC).", "relaxations with a learned potential, and not DFT (106 atoms): 51 s on one shared H100.", "checks of the proposed structures with the learned potential PET-MAD and D3(BJ) (106 atoms): 23 s on 8 vCPUs (Intel Xeon).", "rev-vdW-DF2 single point in VASP, after a rough start in RPBE, 5 runs (99 to 106 atoms): 126 to 281 s each on 16 vCPUs (AMD EPYC).", "RPBE single point in VASP, after a rough start in RPBE, 5 runs (99 to 106 atoms): 97 to 262 s each on 16 vCPUs (AMD EPYC).", "HSE06-D3(BJ) single point in VASP, after a rough start in RPBE, 5 runs (99 to 106 atoms): 285 to 3,101 s each on 32 vCPUs (AMD EPYC, Intel Xeon).", "rev-vdW-DF2 single point of a molecule in VASP, after a rough start in RPBE (7 atoms): 43 s on 8 vCPUs (AMD EPYC).", "RPBE single point of a molecule in VASP, after a rough start in RPBE (7 atoms): 21 s on 8 vCPUs (AMD EPYC).", "HSE06-D3(BJ) single point of a molecule in VASP, after a rough start in RPBE (7 atoms): 34 s on 8 vCPUs (Intel Xeon).", "r²SCAN+rVV10 force constants by finite differences in VASP, 4 runs (99 to 106 atoms): 1,477 to 5,086 s each on 32 vCPUs (AMD EPYC).", "r²SCAN+rVV10 force constants by finite differences in VASP (7 atoms): 1,352 s on 8 vCPUs (Intel Xeon)."]}